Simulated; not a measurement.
{"formula": "TiO2", "space_group": "P4_2/mnm", "property": "relaxed structure and ground state", "method": {"name": "PBEsol", "program": "dft", "in_general": "The crystal is relaxed with density functional theory in a plane-wave PAW code, using PBEsol, a GGA functional, with spin. DFT starts from a learned potential's guess (PET-MAD or PET-OMat) where that lies near the starting structure, and from the starting structure too where the guess goes far. A few collinear magnetic orders are tried wherever a moment survives, and the relaxation keeps the starting symmetry unless such an order lowers it. All this is at 0 K, for perfectly ordered crystals, without zero-point energy, spin–orbit coupling, a Hubbard U or long-range dispersion forces."}, "structure": {"cell": {"a": 4.591, "c": 2.939}, "sites": [["Ti", "2a", 0, 0, 0], ["O", "4f", 0.3044, 0.3044, 0]], "relaxed_in": "PBEsol", "starting_structure": "a measured one from the Crystallography Open Database", "before_relaxation": {"space_group": "P4_2/mnm", "cell": {"a": 4.592, "c": 2.957}, "sites": [["Ti", "2a", 0, 0, 0], ["O", "4f", 0.305, 0.305, 0]]}}, "values": {"volume_Å3_per_atom": 10.33, "density_g_per_cm3": 4.28, "formation_energy_eV_per_atom": -3.108, "band_gap_eV": 1.87, "least_direct_gap_eV": 1.87, "magnetic_order": "none"}, "measured": ["Measured at 300 K: a = 4.592 Å and c = 2.957 Å (Swope et al., American Mineralogist 80, 448, 1995; COD 9001681). The relaxed volume is 0.7% smaller. In the measured cell, the relaxed fractional coordinates put every atom within 0.01 Å of its measured place."], "notes_on_the_results": {"notes": ["Relaxed TiO₂: space group P4_2/mnm, 6 atoms in the primitive cell, 10.33 Å³ per atom, 4.28 g/cm³", "Neighbours: Ti has 6 O (4 at 1.94 and 2 at 1.98 Å) [TiO₆ octahedron, angles 82 to 98°]. O has 3 Ti (2 at 1.94 and 1 at 1.98 Å). The shortest Ti–Ti distance is 2.94 Å.", "Formation energy: −3.108 eV per atom, from ω-Ti (space group P6/mmm; PBEsol puts this form 14 meV per atom lower than hcp Ti) and O₂ molecules.", "Magnetism: no moments survive from a start with parallel spins.", "Band gap (PBEsol): 1.87 eV, direct, at Γ."]}, "run_times": {"this_calculation": ["PBEsol single point, 2 runs (6 atoms): 2 s (576 k-points) and 3 s (144 k-points, spin-polarised) on 4 vCPUs (Intel Xeon).", "PBEsol relaxation (6 atoms, 144 k-points, 5 steps): 5 s on 4 vCPUs (Intel Xeon).", "PBEsol single point with band energies, 2 runs (6 atoms, 144 k-points): 1 s (bands at 13 k-points) and 2 s (bands at 106 k-points) on 4 vCPUs (Intel Xeon).", "Together these used 52 vCPU-seconds."]}}